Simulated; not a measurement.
{"material": "amorphous Ta₂Zr₂O₉ on Si", "family": "amorphous insulators on silicon, germanium and other cubic channels", "design": {"channel": "Si", "host": "Zr", "guest": "Ta", "share": 0.5, "nitrogen": 0}, "what": "one periodic stack of amorphous Ta₂Zr₂O₉ and Si(001), with two interfaces", "formula": "Ta16Zr16O88Si88", "method": "A stack is periodic, with two abrupt interfaces on Si(001), and has no native oxide, interlayer, hydrogen or fixed charge. The insulator has just enough extra anions to take the electrons of the faces' cut bonds. The insulator was melted and quenched between the faces by the learned potential PET-MAD, with every mass set to 25 u, under restraints that keep the channel whole, its back bonds free of anions, the anions apart and the film unpolarised. Then r²SCAN relaxed it for up to about eight steps at one k-point, with the channel's inner planes held, and lined up the two sides by the potentials at their atoms. The insulator's edges are medians over 6 cells of the glass alone, which PET-MAD quenched and r²SCAN relaxed. They are from PBE0 with 1/ε∞ of exact exchange, in one snapshot of PET-MAD's zero-point and 300 K vibrations. The channel's edges are HSE06's at r²SCAN's lattice, with the valence edge raised as spin–orbit coupling raises r²SCAN's. The code is our DFT code, but for the channel's lattice and spin–orbit shift and the glass's ε∞, which are VASP's.", "check_against_measurements": {"summary": "This method failed its check, against internal photoemission from one group on 12 channels and photoemission from seven groups on silicon. Between channels, a change in the insulator's conduction edge over the channel's valence edge was 0.68 eV off (root mean square), where 0.5 was allowed and predicting no change gives 0.70. A change of insulator was 0.69 eV off for electrons, against 0.64, and 0.87 for holes, against 0.92. Without silica, both were about twice as far off as predicting no change. Against internal photoemission, the conduction edges of insulators other than silica lay 0.5 eV too low on silicon, on average, and 0.5 eV too high on germanium. Barriers for holes were 0.7 eV too high on average, and Al₂O₃'s and HfO₂'s on silicon 0.9 to 2.3 eV too high. Nine of the alloy channels weren't compared, SiGe among them. The channel's gap, which the barrier for electrons subtracts, is unchecked, as are the density, the permittivity and the bonds.", "properties": {}}, "caveats": ["The potential feels no long-range field, and it sets where the ions near the interface end up, and so the interface's dipole. Melting eight pairs again in r²SCAN moved their mean barriers by up to 0.7 eV, and the standard errors leave that out.", "A stack has a gap if r²SCAN gives it over 0.3 eV at its one k-point. The others are averaged in, and the mean is unsound if they are the majority.", "By our own rule, a cell is partly crystallised if its cations' strongest Bragg peak is over half a perfect crystal's. Glassy ones have 0.15 to 0.4 of it, and some lie between.", "The hybrid's gaps of these glasses can miss those of real films by about 2 eV either way. Silica's is 9.9 eV against a measured 8.9 (Afanas'ev and Stesmans, 2000)."], "against_photoemission": "This very pair wasn't compared. In the check's Ta₂O₅ on Si, the barrier for holes is 0.53 eV above one group's measured value. In the check's ZrO₂ on Si, the insulator's conduction edge over the channel's valence edge is 0.57 eV below the median of 3 series of measurements (whose values span 1.0 eV), and the barrier for holes is 0.30 eV above the median of 3 series of measurements (whose values span 0.6 eV). This design may miss by another amount.", "this_stack": {"electron_barrier_ev": 0.824, "hole_barrier_ev": 3.611, "r2scan_gap_at_one_k_point_ev": 1.176}, "mean_of_all_stacks": {"electron_barrier_ev": 0.8, "hole_barrier_ev": 3.636, "percent_with_a_gap": 100.0}, "partly_crystallised": false, "strongest_bragg_peak_of_the_cations": 0.315, "mean_atom_of_the_channel_faces": {"bonds_to_insulator_anions": 2.0, "bonds_to_insulator_cations": 0.0, "bonds_along_the_face": 0.0, "share_with_under_four_bonds": 0.0}, "largest_force_left_ev_angstrom": 0.12, "quench_ps": 13.8, "structure_from_learned_potential": {"lattice_angstrom": [[10.88, 0.0, 0.0], [0.0, 10.88, 0.0], [0.0, 0.0, 29.419]], "sites_fractional": [["Si", 0.982, 0.9817, 0.4563], ["Si", 0.2755, 0.2743, 0.4618], ["Si", 0.0269, 0.5105, 0.4717], ["Si", 0.216, 0.7382, 0.4639], ["Si", 0.5356, 0.0251, 0.4654], ["Si", 0.7411, 0.2315, 0.4574], ["Si", 0.4766, 0.482, 0.4549], ["Si", 0.7783, 0.7771, 0.4623], ["Si", 0.1246, 0.3743, 0.4185], ["Si", 0.3792, 0.1215, 0.4197], ["Si", 0.121, 0.8715, 0.4124], ["Si", 0.3672, 0.6339, 0.417], ["Si", 0.6267, 0.3739, 0.414], ["Si", 0.8746, 0.1218, 0.4112], ["Si", 0.6292, 0.8769, 0.4172], ["Si", 0.8786, 0.618, 0.422], ["Si", 0.0021, 0.2521, 0.3701], ["Si", 0.2523, 0.0006, 0.3712], ["Si", 0.9957, 0.7425, 0.3699], ["Si", 0.2469, 0.5021, 0.3706], ["Si", 0.4988, 0.2468, 0.3699], ["Si", 0.7479, 0.9979, 0.3678], ["Si", 0.5, 0.7522, 0.3714], ["Si", 0.753, 0.5024, 0.3712], ["Si", 0.125, 0.125, 0.3236], ["Si", 0.375, 0.375, 0.3236], ["Si", 0.125, 0.625, 0.3236], ["Si", 0.375, 0.875, 0.3236], ["Si", 0.625, 0.125, 0.3236], ["Si", 0.875, 0.375, 0.3236], ["Si", 0.625, 0.625, 0.3236], ["Si", 0.875, 0.875, 0.3236], ["Si", 0.0, 0.0, 0.2774], ["Si", 0.25, 0.25, 0.2774], ["Si", 0.0, 0.5, 0.2774], ["Si", 0.25, 0.75, 0.2774], ["Si", 0.5, 0.0, 0.2774], ["Si", 0.75, 0.25, 0.2774], ["Si", 0.5, 0.5, 0.2774], ["Si", 0.75, 0.75, 0.2774], ["Si", 0.125, 0.375, 0.2311], ["Si", 0.375, 0.125, 0.2311], ["Si", 0.125, 0.875, 0.2311], ["Si", 0.375, 0.625, 0.2311], ["Si", 0.625, 0.375, 0.2311], ["Si", 0.875, 0.125, 0.2311], ["Si", 0.625, 0.875, 0.2311], ["Si", 0.875, 0.625, 0.2311], ["Si", 0.0, 0.25, 0.1849], ["Si", 0.25, 0.0, 0.1849], ["Si", 0.0, 0.75, 0.1849], ["Si", 0.25, 0.5, 0.1849], ["Si", 0.5, 0.25, 0.1849], ["Si", 0.75, 0.0, 0.1849], ["Si", 0.5, 0.75, 0.1849], ["Si", 0.75, 0.5, 0.1849], ["Si", 0.125, 0.125, 0.1387], ["Si", 0.375, 0.375, 0.1387], ["Si", 0.125, 0.625, 0.1387], ["Si", 0.375, 0.875, 0.1387], ["Si", 0.625, 0.125, 0.1387], ["Si", 0.875, 0.375, 0.1387], ["Si", 0.625, 0.625, 0.1387], ["Si", 0.875, 0.875, 0.1387], ["Si", 0.0, 0.0009, 0.092], ["Si", 0.2505, 0.2509, 0.0908], ["Si", 0.9937, 0.5109, 0.0944], ["Si", 0.2517, 0.7484, 0.0942], ["Si", 0.4972, 0.0026, 0.0895], ["Si", 0.7494, 0.2507, 0.0934], ["Si", 0.4975, 0.503, 0.091], ["Si", 0.7446, 0.7557, 0.0894], ["Si", 0.1277, 0.394, 0.0514], ["Si", 0.372, 0.1275, 0.0408], ["Si", 0.1287, 0.8718, 0.0493], ["Si", 0.3716, 0.6305, 0.0444], ["Si", 0.624, 0.3748, 0.0473], ["Si", 0.8787, 0.1317, 0.0466], ["Si", 0.6235, 0.8824, 0.0393], ["Si", 0.8746, 0.6334, 0.0442], ["Si", 0.981, 0.2948, 0.009], ["Si", 0.2522, 0.9814, 0.9982], ["Si", 0.026, 0.7375, 0.9994], ["Si", 0.2266, 0.526, 0.9979], ["Si", 0.5256, 0.2344, 0.9977], ["Si", 0.7408, 0.0336, 0.9967], ["Si", 0.4623, 0.7798, 0.9966], ["Si", 0.7641, 0.4851, 0.0024], ["O", 0.0419, 0.5303, 0.8135], ["Ta", 0.2025, 0.8515, 0.8245], ["O", 0.9432, 0.6733, 0.5996], ["O", 0.324, 0.9446, 0.5746], ["O", 0.3793, 0.3789, 0.4726], ["O", 0.036, 0.7922, 0.8086], ["O", 0.3106, 0.4914, 0.757], ["O", 0.8072, 0.9997, 0.9485], ["O", 0.0624, 0.9792, 0.6922], ["O", 0.5705, 0.5212, 0.7728], ["O", 0.2205, 0.8283, 0.6422], ["O", 0.3578, 0.8827, 0.976], ["Zr", 0.6124, 0.3671, 0.7222], ["Zr", 0.7029, 0.9746, 0.8878], ["O", 0.9902, 0.8154, 0.955], ["O", 0.1611, 0.0179, 0.9572], ["O", 0.0825, 0.4979, 0.7274], ["O", 0.6975, 0.5416, 0.9579], ["Ta", 0.8771, 0.9142, 0.8036], ["Ta", 0.5996, 0.2868, 0.8409], ["O", 0.295, 0.4574, 0.8434], ["Zr", 0.2519, 0.5213, 0.6913], ["O", 0.5776, 0.7805, 0.7604], ["Zr", 0.6968, 0.647, 0.7444], ["O", 0.2362, 0.2355, 0.903], ["O", 0.129, 0.003, 0.8594], ["Zr", 0.2661, 0.1352, 0.8418], ["Zr", 0.9647, 0.0603, 0.6387], ["Ta", 0.5382, 0.6462, 0.6413], ["O", 0.6554, 0.9928, 0.5975], ["O", 0.2674, 0.0893, 0.695], ["O", 0.535, 0.5482, 0.4991], ["Ta", 0.6396, 0.132, 0.6386], ["O", 0.7514, 0.4897, 0.5481], ["O", 0.1892, 0.9564, 0.7687], ["O", 0.4612, 0.0857, 0.6225], ["O", 0.8936, 0.9125, 0.8684], ["O", 0.7822, 0.6055, 0.8633], ["O", 0.9181, 0.4186, 0.6167], ["Zr", 0.0958, 0.1282, 0.7406], ["O", 0.717, 0.9569, 0.817], ["O", 0.3779, 0.8811, 0.7192], ["O", 0.7038, 0.682, 0.6065], ["O", 0.8816, 0.8811, 0.4759], ["Ta", 0.1947, 0.8328, 0.5772], ["O", 0.145, 0.727, 0.7211], ["O", 0.5347, 0.4488, 0.8688], ["O", 0.5003, 0.8326, 0.6439], ["O", 0.3548, 0.9544, 0.842], ["O", 0.054, 0.0485, 0.4969], ["Ta", 0.8753, 0.4849, 0.8391], ["Ta", 0.5011, 0.9236, 0.5784], ["O", 0.9517, 0.1452, 0.9016], ["Ta", 0.5454, 0.8777, 0.7071], ["O", 0.4283, 0.2317, 0.853], ["O", 0.3114, 0.353, 0.6774], ["Ta", 0.8331, 0.7321, 0.6462], ["Zr", 0.0133, 0.9698, 0.918], ["O", 0.8686, 0.3815, 0.9893], ["O", 0.0328, 0.2094, 0.6761], ["O", 0.5856, 0.2638, 0.778], ["O", 0.2218, 0.2364, 0.5109], ["Zr", 0.3694, 0.3694, 0.9041], ["O", 0.6117, 0.5425, 0.6876], ["Ta", 0.3422, 0.1919, 0.6543], ["O", 0.122, 0.4825, 0.6418], ["Zr", 0.9639, 0.3779, 0.69], ["O", 0.5339, 0.256, 0.6743], ["Ta", 0.4097, 0.8364, 0.8944], ["Ta", 0.2082, 0.88, 0.7036], ["O", 0.1222, 0.6283, 0.9846], ["Zr", 0.1625, 0.3945, 0.7891], ["O", 0.4818, 0.7191, 0.9453], ["O", 0.7861, 0.3606, 0.7076], ["O", 0.8422, 0.7817, 0.7613], ["O", 0.2936, 0.7181, 0.802], ["O", 0.5191, 0.9637, 0.9056], ["O", 0.0123, 0.4698, 0.5274], ["O", 0.0738, 0.9563, 0.5842], ["O", 0.6805, 0.7607, 0.6852], ["O", 0.5074, 0.9761, 0.5166], ["O", 0.6357, 0.1342, 0.4745], ["O", 0.1258, 0.6221, 0.4752], ["Zr", 0.9962, 0.6545, 0.7592], ["O", 0.8199, 0.2805, 0.5], ["O", 0.2315, 0.1856, 0.6069], ["O", 0.4798, 0.2981, 0.9514], ["O", 0.8789, 0.8909, 0.643], ["O", 0.6314, 0.1326, 0.9849], ["O", 0.7208, 0.7277, 0.5097], ["O", 0.9676, 0.1834, 0.5801], ["O", 0.4823, 0.7054, 0.8596], ["O", 0.2416, 0.2087, 0.7785], ["O", 0.2283, 0.8101, 0.5121], ["Zr", 0.6332, 0.6344, 0.9047], ["O", 0.8051, 0.1265, 0.6571], ["O", 0.8885, 0.6306, 0.6944], ["O", 0.6929, 0.7962, 0.9065], ["O", 0.7657, 0.3577, 0.833], ["O", 0.6101, 0.0299, 0.699], ["O", 0.5143, 0.7569, 0.5644], ["O", 0.3794, 0.6306, 0.6663], ["O", 0.9509, 0.0465, 0.7752], ["O", 0.0725, 0.2703, 0.9667], ["O", 0.1027, 0.2745, 0.8393], ["Ta", 0.052, 0.2777, 0.9021], ["O", 0.2385, 0.7978, 0.8887], ["Zr", 0.412, 0.5702, 0.8109], ["Zr", 0.8235, 0.3247, 0.5658], ["Zr", 0.125, 0.13, 0.5512], ["O", 0.6776, 0.253, 0.5943], ["O", 0.1726, 0.6525, 0.5771], ["O", 0.6653, 0.1599, 0.8729], ["O", 0.8375, 0.5475, 0.7761], ["Ta", 0.0428, 0.5395, 0.5883], ["O", 0.9616, 0.4229, 0.8925], ["Ta", 0.6329, 0.6104, 0.5457], ["O", 0.5252, 0.534, 0.5949], ["O", 0.0238, 0.297, 0.7534], ["O", 0.2816, 0.4715, 0.9509]]}, "structure_after_r2scan": {"lattice_angstrom": [[10.88, 0.0, 0.0], [0.0, 10.88, 0.0], [0.0, 0.0, 29.419]], "sites_fractional": [["Si", 0.9812, 0.978, 0.455], ["Si", 0.2753, 0.2745, 0.4617], ["Si", 0.0271, 0.5102, 0.4702], ["Si", 0.2163, 0.7358, 0.4631], ["Si", 0.5341, 0.0294, 0.4646], ["Si", 0.7419, 0.2308, 0.4567], ["Si", 0.4766, 0.4788, 0.4551], ["Si", 0.7831, 0.772, 0.4611], ["Si", 0.1249, 0.3733, 0.4185], ["Si", 0.3785, 0.1224, 0.4194], ["Si", 0.1227, 0.8703, 0.4122], ["Si", 0.3685, 0.632, 0.4177], ["Si", 0.6272, 0.3739, 0.4142], ["Si", 0.8749, 0.1207, 0.4113], ["Si", 0.6283, 0.8748, 0.4192], ["Si", 0.8805, 0.6159, 0.4203], ["Si", 0.0018, 0.2514, 0.3698], ["Si", 0.2525, 0.0006, 0.3706], ["Si", 0.997, 0.7425, 0.3692], ["Si", 0.247, 0.502, 0.3706], ["Si", 0.4992, 0.2473, 0.3697], ["Si", 0.7465, 0.9963, 0.3683], ["Si", 0.5, 0.7518, 0.3716], ["Si", 0.7523, 0.5013, 0.3705], ["Si", 0.125, 0.125, 0.3236], ["Si", 0.375, 0.375, 0.3236], ["Si", 0.125, 0.625, 0.3236], ["Si", 0.375, 0.875, 0.3236], ["Si", 0.625, 0.125, 0.3236], ["Si", 0.875, 0.375, 0.3236], ["Si", 0.625, 0.625, 0.3236], ["Si", 0.875, 0.875, 0.3236], ["Si", 0.0, 0.0, 0.2774], ["Si", 0.25, 0.25, 0.2774], ["Si", 0.0, 0.5, 0.2774], ["Si", 0.25, 0.75, 0.2774], ["Si", 0.5, 0.0, 0.2774], ["Si", 0.75, 0.25, 0.2774], ["Si", 0.5, 0.5, 0.2774], ["Si", 0.75, 0.75, 0.2774], ["Si", 0.125, 0.375, 0.2311], ["Si", 0.375, 0.125, 0.2311], ["Si", 0.125, 0.875, 0.2311], ["Si", 0.375, 0.625, 0.2311], ["Si", 0.625, 0.375, 0.2311], ["Si", 0.875, 0.125, 0.2311], ["Si", 0.625, 0.875, 0.2311], ["Si", 0.875, 0.625, 0.2311], ["Si", 0.0, 0.25, 0.1849], ["Si", 0.25, 0.0, 0.1849], ["Si", 0.0, 0.75, 0.1849], ["Si", 0.25, 0.5, 0.1849], ["Si", 0.5, 0.25, 0.1849], ["Si", 0.75, 0.0, 0.1849], ["Si", 0.5, 0.75, 0.1849], ["Si", 0.75, 0.5, 0.1849], ["Si", 0.125, 0.125, 0.1387], ["Si", 0.375, 0.375, 0.1387], ["Si", 0.125, 0.625, 0.1387], ["Si", 0.375, 0.875, 0.1387], ["Si", 0.625, 0.125, 0.1387], ["Si", 0.875, 0.375, 0.1387], ["Si", 0.625, 0.625, 0.1387], ["Si", 0.875, 0.875, 0.1387], ["Si", 0.0014, 0.999, 0.0923], ["Si", 0.2517, 0.2487, 0.0912], ["Si", 0.9951, 0.5092, 0.0947], ["Si", 0.2523, 0.7472, 0.0944], ["Si", 0.4973, 0.0006, 0.0897], ["Si", 0.7506, 0.2485, 0.0934], ["Si", 0.4991, 0.5005, 0.0917], ["Si", 0.7458, 0.7534, 0.09], ["Si", 0.1276, 0.3895, 0.0521], ["Si", 0.3711, 0.1235, 0.0404], ["Si", 0.128, 0.8685, 0.0492], ["Si", 0.3709, 0.6247, 0.0453], ["Si", 0.6238, 0.3716, 0.0476], ["Si", 0.8785, 0.1263, 0.0464], ["Si", 0.6233, 0.8781, 0.04], ["Si", 0.8741, 0.63, 0.0448], ["Si", 0.9805, 0.2899, 0.0104], ["Si", 0.2539, 0.974, 0.9981], ["Si", 0.0257, 0.7317, 0.0007], ["Si", 0.225, 0.5216, 0.9993], ["Si", 0.5267, 0.2296, 0.999], ["Si", 0.7386, 0.028, 0.9975], ["Si", 0.4639, 0.7724, 0.9987], ["Si", 0.7657, 0.4799, 0.0038], ["O", 0.0416, 0.515, 0.8142], ["Ta", 0.2063, 0.8378, 0.8246], ["O", 0.9479, 0.662, 0.5993], ["O", 0.3312, 0.9196, 0.5806], ["O", 0.3796, 0.3774, 0.4744], ["O", 0.0384, 0.7787, 0.8093], ["O", 0.3111, 0.4712, 0.7586], ["O", 0.802, 0.9892, 0.9489], ["O", 0.0713, 0.9653, 0.6906], ["O", 0.572, 0.5096, 0.7738], ["O", 0.2125, 0.8007, 0.6426], ["O", 0.3596, 0.8733, 0.9757], ["Zr", 0.6203, 0.3509, 0.7242], ["Zr", 0.7031, 0.9625, 0.8878], ["O", 0.9873, 0.8081, 0.9558], ["O", 0.1658, 0.008, 0.9556], ["O", 0.0855, 0.4812, 0.7286], ["O", 0.6998, 0.5346, 0.9585], ["Ta", 0.8804, 0.9016, 0.804], ["Ta", 0.597, 0.2743, 0.8424], ["O", 0.2941, 0.4455, 0.845], ["Zr", 0.2547, 0.5128, 0.693], ["O", 0.5748, 0.7694, 0.7595], ["Zr", 0.6976, 0.6356, 0.7465], ["O", 0.2357, 0.2255, 0.9052], ["O", 0.1276, 0.9891, 0.859], ["Zr", 0.2659, 0.1228, 0.8448], ["Zr", 0.9691, 0.0481, 0.6377], ["Ta", 0.5454, 0.6301, 0.6455], ["O", 0.6617, 0.9839, 0.5971], ["O", 0.2713, 0.0908, 0.6958], ["O", 0.5383, 0.5431, 0.4995], ["Ta", 0.6454, 0.1215, 0.6389], ["O", 0.745, 0.4768, 0.5523], ["O", 0.1926, 0.9373, 0.7673], ["O", 0.4668, 0.0776, 0.6225], ["O", 0.8949, 0.9013, 0.8688], ["O", 0.7778, 0.5914, 0.8618], ["O", 0.9269, 0.406, 0.6163], ["Zr", 0.1021, 0.1122, 0.7403], ["O", 0.7204, 0.9472, 0.8168], ["O", 0.3788, 0.8773, 0.7143], ["O", 0.7055, 0.6686, 0.6078], ["O", 0.8827, 0.8778, 0.476], ["Ta", 0.1959, 0.8189, 0.5767], ["O", 0.1502, 0.7066, 0.7229], ["O", 0.5333, 0.4379, 0.8692], ["O", 0.51, 0.8123, 0.6415], ["O", 0.3535, 0.9415, 0.8425], ["O", 0.0533, 0.0439, 0.4962], ["Ta", 0.8734, 0.4703, 0.8394], ["Ta", 0.5082, 0.9199, 0.5755], ["O", 0.9516, 0.1344, 0.903], ["Ta", 0.5475, 0.8646, 0.7054], ["O", 0.4272, 0.2206, 0.855], ["O", 0.3206, 0.3491, 0.6745], ["Ta", 0.8381, 0.7187, 0.6464], ["Zr", 0.0146, 0.9586, 0.9185], ["O", 0.8705, 0.3775, 0.9897], ["O", 0.0357, 0.1954, 0.6759], ["O", 0.5847, 0.2491, 0.7797], ["O", 0.2177, 0.2366, 0.5107], ["Zr", 0.3669, 0.3608, 0.9063], ["O", 0.6275, 0.5236, 0.6889], ["Ta", 0.346, 0.1853, 0.6531], ["O", 0.1282, 0.4808, 0.6423], ["Zr", 0.9684, 0.3635, 0.6901], ["O", 0.543, 0.2433, 0.676], ["Ta", 0.4094, 0.8225, 0.8979], ["Ta", 0.2085, 0.8591, 0.7032], ["O", 0.1219, 0.6237, 0.9848], ["Zr", 0.1627, 0.3776, 0.7903], ["O", 0.4856, 0.7087, 0.9476], ["O", 0.7937, 0.3398, 0.7085], ["O", 0.8424, 0.7648, 0.7642], ["O", 0.2946, 0.7024, 0.8025], ["O", 0.5188, 0.952, 0.9052], ["O", 0.0095, 0.4655, 0.5258], ["O", 0.0802, 0.9484, 0.5841], ["O", 0.686, 0.7458, 0.6867], ["O", 0.4966, 0.9909, 0.5169], ["O", 0.6369, 0.135, 0.475], ["O", 0.1244, 0.6226, 0.4765], ["Zr", 0.9984, 0.6382, 0.7607], ["O", 0.8226, 0.2773, 0.4996], ["O", 0.2345, 0.1733, 0.6061], ["O", 0.4809, 0.2927, 0.9522], ["O", 0.8843, 0.877, 0.6439], ["O", 0.6319, 0.1288, 0.9849], ["O", 0.7394, 0.7089, 0.5087], ["O", 0.9683, 0.1721, 0.5804], ["O", 0.4779, 0.6914, 0.862], ["O", 0.2427, 0.1913, 0.7811], ["O", 0.2302, 0.8095, 0.5115], ["Zr", 0.6326, 0.6215, 0.9053], ["O", 0.81, 0.1102, 0.6581], ["O", 0.8967, 0.6205, 0.6948], ["O", 0.6916, 0.7837, 0.9049], ["O", 0.7643, 0.3432, 0.8333], ["O", 0.6162, 0.0141, 0.6986], ["O", 0.5349, 0.7647, 0.5543], ["O", 0.3961, 0.6206, 0.6782], ["O", 0.9553, 0.0293, 0.7734], ["O", 0.0725, 0.2613, 0.9681], ["O", 0.104, 0.2606, 0.8412], ["Ta", 0.0508, 0.2675, 0.9041], ["O", 0.2393, 0.7852, 0.889], ["Zr", 0.4118, 0.5548, 0.812], ["Zr", 0.8267, 0.3158, 0.5653], ["Zr", 0.1251, 0.1235, 0.5494], ["O", 0.6828, 0.242, 0.5952], ["O", 0.1774, 0.6391, 0.5739], ["O", 0.6638, 0.1483, 0.8742], ["O", 0.8391, 0.5301, 0.7755], ["Ta", 0.0479, 0.5287, 0.5875], ["O", 0.958, 0.4108, 0.8932], ["Ta", 0.6371, 0.6074, 0.545], ["O", 0.513, 0.5433, 0.5943], ["O", 0.0287, 0.28, 0.7537], ["O", 0.2795, 0.465, 0.9521]]}, "definitions": "The barrier for holes is the channel's valence edge less the insulator's, and that for electrons is the insulator's conduction edge less the channel's. By our own rule, the glass's valence edge passes over one filled level for every 20 anions, which in oxides usually puts it 0.2 to 0.7 eV under the highest, and with nitrogen can put it further. Its conduction edge passes over up to as many empty levels that are spread over fewer than ten atoms.", "run_times": ["r²SCAN and HSE06 on the channel's crystal in our DFT code (8 atoms): 26 s on 16 vCPUs (Intel Xeon).", "melt, quench and vibrations of the glass with PET-MAD, 6 runs (104 atoms): 978 to 2,252 s each on 4 vCPUs (AMD EPYC, Intel Xeon).", "r²SCAN relaxation of the glass in our DFT code, 6 runs (104 atoms): 138 to 628 s each on 16 vCPUs (AMD EPYC, Intel Xeon).", "levels of the glass in our DFT code, once with HSE06 and twice with dielectric-dependent PBE0, 6 runs (104 atoms): 210 to 450 s each on 16 vCPUs (AMD EPYC).", "melt and quench of the insulator on the channel with PET-MAD, 10 runs (208 atoms): 458 to 1,160 s each on 16 vCPUs (AMD EPYC, Intel Xeon).", "r²SCAN relaxation of the stack in our DFT code, 10 runs (208 atoms): 94 to 381 s each on 16 vCPUs (AMD EPYC, Intel Xeon)."]}